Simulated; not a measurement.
{"formula": "Ag2AuSnTe4", "space_group": "I-42m", "property": "plasma frequency and Fermi velocity", "method": {"name": "r²SCAN+rVV10", "program": "The DFT code and BoltzTraP2 26.3.1", "known_error": "In our tests on 28 metals, its plasma frequencies missed the measured ones by 13% in the median and were mostly too high, most of all in the magnets Fe and FeSn, at 1.7 and 2.6 times the measured."}, "notes": ["BoltzTraP2 interpolated the bands from 89 irreducible k-points. The sums over the Fermi surface are at 300 K, without spin–orbit coupling. The plasma frequency is Drude's, unscreened. All electrons are taken to have one mean free path λ, which isn't calculated. Correlations that make electrons heavier are left out."], "structure": {"cell": {"a": 6.267, "c": 12.948}, "sites": [["Ag", "4d", 0, 0.5, 0.25], ["Au", "2a", 0, 0, 0], ["Sn", "2b", 0, 0, 0.5], ["Te", "8i", 0.2435, 0.2435, 0.1258]], "relaxed_in": "r²SCAN+rVV10", "starting_structure": "a calculated one from the Alexandria database"}, "values": {"plasma_frequency_eV": 2.88, "rms_fermi_velocity_1e5_m_per_s": 4.56, "resistivity_times_mean_free_path_1e-16_ohm_m2": 29.7, "lowest_plasma_frequency_eV": 2.82, "highest_plasma_frequency_eV": 2.91, "resistivity_times_mean_free_path_along_best_axis_1e-16_ohm_m2": 28.9, "resistivity_times_mean_free_path_along_worst_axis_1e-16_ohm_m2": 31.6}, "ground_state": {"method": "r²SCAN+rVV10", "program": "dft", "energy_above_hull_meV_per_atom": 75, "magnetic_order": "none"}, "notes_on_the_results": {"notes": ["The plasma frequency is 2.91 eV in the ab plane and 2.82 along c, with a root mean square of 2.88. On their own k-mesh, these sums have 0.49 states per eV and atom at the Fermi level.", "The resistivity times λ is 28.9 × 10⁻¹⁶ Ω m² in the ab plane and 31.6 along c, with a harmonic mean of 29.7."]}, "run_times": {"this_property": ["r²SCAN+rVV10 single point with band energies (8 atoms, 200 k-points, bands at 38 k-points): 24 s on 4 vCPUs (AMD EPYC).", "r²SCAN+rVV10 single point with band energies, 2 runs (8 atoms, 200 k-points): 12 s (bands at 89 k-points) and 30 s (bands at 320 k-points) on 16 vCPUs (AMD EPYC).", "BoltzTraP2, band interpolation and Boltzmann transport, 2 runs (8 atoms): 3 s (3 bands, 89 irreducible k-points) and 4 s (4 bands, 38 irreducible k-points) on 4 vCPUs (AMD EPYC).", "Together these used 13 vCPU-minutes."]}}